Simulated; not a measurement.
{"formula": "NdGaO3", "space_group": "Pnma", "property": "band gap", "method": {"name": "HSE06, without phonons or spin–orbit coupling", "program": "our DFT code"}, "notes": ["Real 4f levels can lie within the gap, and absorb light below it.", "Coordinates of k are in the reciprocal axes of the conventional cell.", "The remaining notes are on the crystal's structure and ground state.", "Nd is calculated as trivalent, with its 4f electrons held in the core, so their moment and levels are left out. Its PAW file is pslibrary's, regenerated with an added f projector that was set by agreement with VASP."], "caution": "The crystal's structure or ground state is in some doubt; see the notes after the results.", "structure": {"cell": {"a": 5.516, "b": 7.721, "c": 5.433}, "sites": [["Nd", "4c", 0.0445, 0.25, 0.4893], ["Ga", "4a", 0, 0, 0], ["O", "4c", 0.4823, 0.25, 0.5802], ["O", "8d", 0.2117, 0.543, 0.7126]], "relaxed_in": "r²SCAN", "starting_structure": "a measured one from the Crystallography Open Database"}, "values": {"band_gap_eV": 5.6, "gap_type": "indirect", "valence_top_at": "zone-boundary point k = (0.5, 0, 0.5)", "conduction_bottom_at": "Γ", "least_direct_gap_eV": 5.67, "least_direct_gap_at": "Γ"}, "measured": ["Measured: band gap 3.8 eV (single crystal).", "Measured: smallest direct gap 6.29 eV (generalized ellipsometry)."], "ground_state": {"method": "r²SCAN", "program": "our DFT code", "energy_above_hull_meV_per_atom": 0, "band_gap_eV": 4.57, "magnetic_order_without_4f_moments": "none"}, "notes_on_the_results": {"notes": ["The remaining notes are on the crystal's structure and ground state.", "Learned potentials relaxed some other structures of this formula and put them higher, and DFT didn't calculate them, so one may still be lower."], "on_the_method": {"known_error": "In our tests on crystals other than halides to which it gave 4 to 6 eV, HSE06 missed 14 measured band gaps by 0.4 eV on average, nearly always too narrow, and 28 edges of absorption by as much, either way."}}, "run_times": {"this_property": ["Our DFT code, HSE06 single point with band energies (20 atoms, 24 k-points, bands at 5 k-points): 67 s on 16 vCPUs (AMD EPYC)."]}}